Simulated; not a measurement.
{"formula": "La6Ag3Au", "space_group": "P2_1/m", "property": "Bader charges", "method": {"name": "r²SCAN, with Bader's analysis of the density", "program": "our DFT code", "known_error": "In our tests on over 100 crystals, our DFT code's and VASP's mean charges of an element differed by 0.01 e in the median, and by about 0.3 e at most, in perchlorates, where our DFT code's match a calculation with all the electrons."}, "notes": ["Sites are numbered by element in the order of the structure's list, and are given only where an element's atoms differ by 0.05 e or more.", "A Bader charge is not an oxidation state: in a salt it's usually smaller, and in an alloy it also counts how the atoms share the space.", "Our own script averages the atoms' charges, and gives any maximum of the density on a bond between two like atoms of a non-metal or metalloid to those atoms.", "Electrons between the atoms, as in an electride, count as an atom's unless the density has a maximum there.", "The values leave out spin–orbit coupling."], "structure": {"cell": {"a": 9.621, "b": 5.147, "c": 12.53, "beta": 106.17}, "sites": [["La", "2e", 0.0352, 0.25, 0.1056], ["La", "2e", 0.1526, 0.25, 0.7275], ["La", "2e", 0.3962, 0.25, 0.3732], ["La", "2e", 0.6261, 0.25, 0.142], ["La", "2e", 0.6255, 0.25, 0.8686], ["La", "2e", 0.8004, 0.25, 0.4786], ["Ag", "2e", 0.0528, 0.25, 0.3577], ["Ag", "2e", 0.2817, 0.25, 0.9822], ["Ag", "2e", 0.8363, 0.25, 0.731], ["Au", "2e", 0.4113, 0.25, 0.6292]], "relaxed_in": "r²SCAN", "starting_structure": "a calculated one from the Alexandria database"}, "values": {"mean_charges_e": {"La": 1.08, "Ag": -1.48, "Au": -2.02}, "charges_of_unlike_sites_e": {"La1": 1.11, "La2": 1.03, "La3": 1.32, "La4": 0.73, "La5": 1.01, "La6": 1.24, "Ag1": -1.33, "Ag2": -1.84, "Ag3": -1.26}, "mean_basin_volumes_Å3": {"La": 27.4, "Ag": 32.2, "Au": 36.9}}, "ground_state": {"method": "r²SCAN", "program": "our DFT code", "energy_above_hull_meV_per_atom": 27, "magnetic_order": "none"}, "run_times": {"this_property": ["Our DFT code, r²SCAN single point with Bader charges (20 atoms, 140 k-points): 44 s on 16 vCPUs (Intel Xeon)."]}}